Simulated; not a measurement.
{"formula": "AuAsS", "space_group": "Pca2_1", "property": "point defect", "of": {"defect": "Cl on S's site"}, "method": {"name": "HSE06 supercell at one k-point, with the atoms held where r²SCAN+rVV10 left them after a search in PBEsol, and corrected for its size", "program": "VASP 6.6.1, with our DFT code for the band gap and the permittivities, and pydefect 0.10.1 for the correction", "known_error": "Twenty donors' levels were 0.13 eV from measured ones on average, but the eight deeper than 0.1 eV were 0.3 off and the worst 1.2."}, "notes": ["Charges from +1 to −3 were calculated, in a supercell of 48 atoms whose images lie 11.3 Å apart. There, at one mean-value k-point, away from Γ, VASP relaxed 20 defect structures with PBEsol, and then, with r²SCAN+rVV10, the best at each charge that the defect held. A relaxation stops, often at its first step in the second functional, once it is predicted to gain under 4 meV more in the first or 8 meV in the second, and that gain is counted. One that runs out of steps may have up to 50 meV left. The size correction (after Kumagai and Oba) uses a static permittivity of 9 to 21 by axis.", "VASP then ran HSE06 on four of the defect's structures and on the perfect cell, with the atoms held. Those are the states that were stable in r²SCAN or might become so, and the hybrid hasn't tested any other charge. The valence-band top is the perfect cell's highest level, moved by r²SCAN's step from its k-point to the true top, and the gap of 0.8 eV is HSE06's by our DFT code. These values leave out spin–orbit coupling, which hardly changes the ground state's gap.", "Only the nearest neighbours are listed, so longer bonds may be left out."], "caution": "Some of these results are doubtful; see the notes after them.", "structure": {"cell": {"a": 7.948, "b": 5.825, "c": 5.666}, "sites": [["Au", "4a", 0.0016, 0.2494, 0], ["As", "4a", 0.0988, 0.1393, 0.4011], ["S", "4a", 0.0871, 0.6406, 0.1033]], "relaxed_in": "r²SCAN+rVV10", "starting_structure": "a calculated one from the Alexandria database"}, "values": {"host_band_gap_eV": 0.84, "stable_charges": [1, -1], "further_charges_may_be_stable": true, "transition_levels": [{"charges": "+1/-1", "above_valence_band_eV": 0.59, "below_conduction_band_eV": 0.26}]}, "ground_state": {"method": "r²SCAN+rVV10", "program": "our DFT code", "energy_above_hull_meV_per_atom": 5, "magnetic_order": "none"}, "notes_on_the_results": {"notes": ["As the Fermi level rises through the gap, the defect's charge goes from +1 to −1. (+1/−1) lies 0.59 eV above the valence-band top and 0.26 eV below the conduction-band bottom. It takes more than one electron at once, but there the charge 0 lies 0.06 eV higher, so near that a negative U isn't shown.", "Counting from the valence-band top, the study from r²SCAN+rVV10's energies, in the same gap, has (+1/0) at 0.52 eV; (0/−1) at 0.61 eV.", "At a charge of +1, it has 1 As at 2.36 Å and 2 Au at 2.55 to 2.61 Å, where S had 1 As at 2.27 Å and 2 Au at 2.44 Å. At a charge of −1, it has 1 As at 2.30 Å and 1 Au at 2.56 Å, where S had 1 As at 2.27 Å and 2 Au at 2.44 Å (of which 1 Au is now 3.37 Å away), and lies 0.6 Å off the site, and 2 Au atoms have moved 0.7 to 0.8 Å off their sites.", "At a charge of −3 at least one starting structure didn't settle, or rearranged the whole cell, and is left out.", "The remaining notes are on the crystal's structure and ground state.", "At its size, the gap in r²SCAN+rVV10 is typically 20 to 40% too narrow, by our tests, and can be under half the real one."]}, "run_times": {"this_property": ["Our DFT code, r²SCAN single point, 2 runs (12 atoms): 13 s (36 k-points) and 23 s (150 k-points) on 4 vCPUs (AMD EPYC).", "Our DFT code, r²SCAN single point with band energies (12 atoms, 96 k-points, bands at 116 k-points): 12 s on 16 vCPUs (AMD EPYC).", "Our DFT code, r²SCAN single point with band energies, 6 runs (12 atoms): from 18 s (96 k-points, bands at 10 k-points) to 25 s (96 k-points, bands at 22 k-points) on 4 vCPUs (AMD EPYC), summing to 2.0 min.", "Our DFT code, HSE06 single point with band energies (12 atoms, 64 k-points, bands at 4 k-points): 2.4 min on 16 vCPUs (AMD EPYC).", "Our DFT code, r²SCAN DFPT Γ-point phonons, permittivity and Born charges with their ground state (12 atoms, 96 k-points, further k-points of its own for the field's response): 2.0 min on 16 vCPUs (AMD EPYC).", "pydefect, finite-size charge corrections, 24 runs: 2 to 3 s each on 4 vCPUs, summing to 49 s.", "Its runs, timed or not, include those on the perfect crystal, and the semilocal search for the defect's structures."]}}